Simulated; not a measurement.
{"formula": "RbNaRuO3", "space_group": "C2/c", "property": "orbital make-up of the electronic states", "method": {"name": "r²SCAN, with Löwdin's projections of the states", "program": "our DFT code", "known_error": "In our tests on 61 crystals, our DFT code and VASP agreed within 0.05 eV on a centre and 1 point on a share nine times in ten, but another choice of orbitals often changes a share by 10 to 60% of itself, and typically moves a centre by 0.1 eV, or by 0.3 for an early metal's d and 0.7 for a metal's p."}, "notes": ["Our DFT code projects the states on free atoms' orbitals, made orthogonal by Löwdin's method, and our own script averages over energy, so counts and shares are approximate.", "A shell's centre is the mean energy of the middle 80% of its filled states, over all its element's atoms, and its marks are the means around their 10% and 90% points. Its count includes its share of the bonds, so a formally empty shell has one too.", "What a shell has below the lowest energy that is counted, as in the 2s bands of N, O and F, is left out, so its count can be short.", "Energies are from the valence-band top, and states are counted down to −12 eV, or −17 for Rb 4p. A shell may have gaps between its marks, so its centre is a mean and needn't be a level. Weight in a distant band can pull a mark far out, and the centre too.", "The shares of the highest filled and the lowest empty state are means over any states that are degenerate with them. Those within 0.3 eV can differ, since a flatter band nearby can outweigh that state.", "The rest of the states lies in shells that aren't named, such as most elements' outer s, or in no orbital, as between the atoms. Most metals' empty p shells aren't projected on, so their neighbours' counts and shares take in part of that weight.", "These states are calculated without spin–orbit coupling, which would split Rb 4p."], "values": {"filled_shells": {"Rb 4p": {"electrons_per_atom": 5.9, "centre_eV": -11.77, "lower_mark_eV": -12.0, "upper_mark_eV": -11.4}, "Ru 4d": {"electrons_per_atom": 6.1, "centre_eV": -3.76, "lower_mark_eV": -6.9, "upper_mark_eV": -0.4}, "O 2p": {"electrons_per_atom": 5.0, "centre_eV": -4.88, "lower_mark_eV": -6.8, "upper_mark_eV": -2.5}}, "shares_within_0.3_eV_of_the_valence_band_top_percent": {"Ru 4d": 59, "O 2p": 37, "the rest": 3}, "shares_within_0.3_eV_of_the_conduction_band_bottom_percent": {"Ru 4d": 53, "O 2p": 38, "the rest": 9}, "shares_of_the_highest_filled_state_percent": {"Ru 4d": 58, "O 2p": 40, "the rest": 2}, "shares_of_the_lowest_empty_state_percent": {"Ru 4d": 52, "O 2p": 38, "the rest": 10}}, "structure": {"cell": {"a": 5.756, "b": 11.107, "c": 5.748, "beta": 100.85}, "sites": [["Rb", "4e", 0, 0.2325, 0.25], ["Na", "4e", 0, 0.9221, 0.25], ["Ru", "4e", 0, 0.5484, 0.25], ["O", "4e", 0, 0.7149, 0.25], ["O", "8f", 0.21, 0.4652, 0.4872]], "relaxed_in": "r²SCAN", "starting_structure": "a calculated one from the Alexandria database"}, "ground_state": {"method": "r²SCAN", "program": "our DFT code", "energy_above_hull_meV_per_atom": 57, "magnetic_order": "none"}, "notes_on_the_results": {"notes": ["The highest energy at which Rb 4p holds most of the states is −11.31 eV, and the next band begins 3.95 eV above that.", "The remaining notes are on the crystal's structure and ground state.", "At its size, the gap in r²SCAN is typically 20 to 40% too narrow, by our tests, and can be under half the real one."]}, "run_times": {"this_property": ["Our DFT code, r²SCAN single point with density of states (12 atoms, 180 k-points, 1,210-point k-mesh for the density of states): 46 s on 16 vCPUs (Intel Xeon)."]}}